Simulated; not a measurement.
{"material": "amorphous Si₅₀Y₂₉La₂₁ oxide", "nominal_atomic_percent": {"La": 7.64, "O": 63.64, "Si": 18.18, "Y": 10.55}, "how_its_cells_were_made": "The learned potential PET-MAD-S 1.6 cooled 6 melts of about 99 atoms (starting temperature 3900 to 4300 K) at 86 to 95 K/ps, with its pressure corrected to DFT's, to 45% of their starting temperature, and then to 300 K in a few ps. VASP, in r²SCAN+rVV10 without spin, then relaxed each glass's atoms and volume at 0 K. Springs kept the hot anions from pairing. So fast a quench leaves more disorder than a real glass has, and the composition may really crystallise or unmix.", "cell": "Number 2 of 6. One cell's values scatter about the glass's.", "atoms_in_the_cell": {"La": 7, "O": 63, "Si": 18, "Y": 11}, "structure": {"method": "A learned potential's quench, last relaxed in r²SCAN+rVV10 by our DFT code.", "cubic_cell_side_angstrom": 11.101, "positions_angstrom": {"La": [[9.09, 3.58, 2.15], [7.98, 3.21, 7.32], [8.57, 6.9, 8.11], [7.47, 9.23, 3.63], [5.26, 8.63, 0.02], [5.67, 2.04, 0.39], [1.2, 8.97, 0.15]], "O": [[6.37, 7.52, 8.65], [7.86, 5.35, 6.54], [9.44, 10.31, 4.77], [8.44, 7.15, 4.45], [2.06, 10.04, 9.3], [6.69, 2.23, 2.7], [9.82, 1.65, 1.22], [6.08, 5.55, 0.11], [8.93, 1.78, 3.9], [1.64, 8.23, 7.38], [9.22, 0.79, 7.15], [6.66, 0.23, 4.53], [10.74, 6.45, 7.17], [9.68, 4.69, 4.31], [4.06, 8.49, 8.36], [6.61, 5.12, 2.79], [2.26, 5.33, 6.15], [9.69, 8.37, 0.59], [4.23, 5.98, 9.1], [2.22, 7.97, 4.48], [7.37, 7.76, 1.53], [0.99, 2.58, 5.75], [11.07, 1.77, 9.9], [4.5, 2.98, 9.82], [0.38, 9.18, 3.16], [0.17, 4.13, 0.9], [4.46, 4.1, 1.7], [8.62, 10.38, 1.83], [4.19, 1.14, 2.12], [3.8, 10.3, 3.99], [5.06, 11.07, 10.19], [3.2, 9.61, 1.55], [4.61, 6.73, 1.78], [2.12, 2.82, 8.53], [2.95, 7.5, 10.72], [5.78, 7.93, 4.53], [0.23, 10.67, 6.57], [10.86, 7.9, 9.34], [7.67, 3.52, 0.27], [2.19, 3.35, 3.45], [6.01, 10.63, 7.66], [3.46, 1.76, 5.03], [8.63, 6.05, 10.92], [2.51, 4.8, 10.78], [1.22, 0.81, 3.9], [4.24, 3.89, 7.25], [5.55, 9.84, 2.13], [1.54, 6.03, 8.91], [3.07, 10.26, 6.73], [7.52, 9.46, 10.49], [6.64, 2.67, 5.25], [9.58, 10.81, 10.47], [7.58, 4.76, 9.03], [10.44, 3.55, 7.78], [9.52, 6.26, 2.23], [11.09, 6.74, 4.31], [8.97, 9.32, 7.2], [4.52, 4.87, 4.78], [6.85, 1.49, 9.03], [1.54, 6.93, 2.15], [0.54, 11.09, 0.9], [4.34, 1.4, 7.85], [4.77, 6.43, 6.67]], "Si": [[8.73, 7.1, 1.07], [10.61, 0.88, 0.05], [5.46, 0.61, 8.77], [0.99, 7.71, 3.44], [3.81, 5.1, 6.24], [4.91, 7.12, 8.15], [9.72, 10.49, 6.33], [4.13, 10.67, 2.39], [2.86, 6.12, 9.93], [7.33, 1.68, 4.11], [7.44, 4.91, 10.59], [3.74, 2.87, 8.43], [8.76, 9.74, 0.38], [9.61, 6.24, 3.88], [1.94, 2.14, 4.51], [5.49, 5.39, 1.65], [0.63, 7.24, 8.18], [2.68, 9.33, 8.02]], "Y": [[8.03, 10.64, 8.66], [1.7, 10.04, 5.03], [4.05, 8.05, 3.36], [4.83, 0.21, 5.84], [4.72, 3.01, 3.62], [0.61, 3.95, 9.87], [0.23, 4.69, 5.99], [0.41, 1.56, 7.66], [6.55, 5.94, 4.92], [2.02, 4.78, 1.78], [10.38, 0.2, 2.94]]}}, "density": {"method": "The volume that VASP's r²SCAN+rVV10 gave after the learned potential's quench.", "known_error": "It was 4% from the measured density (root mean square) in 45 oxide glasses and dense films.", "g_per_cm3": 4.2}, "thermal_conductivity": {"method": "Calculated by the harmonic theory of Allen and Feldman, in r²SCAN+rVV10 without spin, by our plane-wave PAW DFT code. That relaxed the cell's atoms again at its volume, to 0.003 eV/Å, and found its force constants by perturbation theory, at 500 eV and Γ. They were interpolated to 4×4×4 wavevectors, with the long-ranged forces of the Born charges. A mode's diffusivity sums its couplings to the others by the heat flux, and we gave that sum's delta function a Gaussian's standard deviation of 1.2 meV, which is four spacings of the lower half of the modes. The modes have Bose–Einstein statistics, and the structure is frozen at every temperature. Anharmonicity, the long free paths of sound waves, any electrons' heat and a film's interfaces are left out.", "known_error": "It usually reads low, and it failed its check on films. For about 55 bulk oxide glasses at room temperature, it gave a median 0.8 of the measured value, and 0.65 to 1.1 for eight in ten. About a quarter of those were measured as diffusivities, which we multiplied by our own heat capacities. For 19 oxide and nitride films the median was 0.8 too, but that range was 0.5 to 1.6, and it predicted the changes between one laboratory's films no better than assuming none. In–Zn and In–Ga–Zn oxides read 0.45 to 0.75, and no oxide of Hf or Zr could be checked. Other temperatures are nearly unchecked, and the cold values can be much lower still, as Si₃N₄'s was at 100 K.", "at_300_k_w_per_m_k": 0.671, "along_x_y_and_z_at_300_k_w_per_m_k": [0.641, 0.704, 0.668], "by_temperature_w_per_m_k": {"100 K": 0.392, "150 K": 0.507, "200 K": 0.581, "250 K": 0.633, "300 K": 0.671, "400 K": 0.722, "500 K": 0.754, "600 K": 0.774}}, "dielectric_response": {"method": "Perturbation theory in r²SCAN+rVV10 by our DFT code, on a shifted 2×2×2 mesh, with the ions' part from the harmonic modes at Γ. One soft mode can dominate that part in a cell.", "known_error": "These weren't themselves checked against measurements. In 356 oxide cells both constants were a median 2% above those of a method in VASP, whose static constant erred by about 25% against measured oxides. That one was 1.6 to 1.8 times too high for five of nine films with much La or Zr, and only 0.4 to 0.6 of the four highest measured constants, those of Nb₂O₅, SrTa₂O₆, LaLuO₃ and a bismuth borate.", "electronic_dielectric_constant": 3.15, "static_dielectric_constant": 12.1, "mean_born_charges_e": {"La": 4.03, "O": -2.0, "Si": 3.19, "Y": 3.65}}, "run_times": ["r²SCAN+rVV10 relaxation, perturbation theory with a field and Allen–Feldman sums in our DFT code (99 atoms): 518 s on 16 vCPUs (AMD EPYC)."]}